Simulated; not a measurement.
{"formula": "Y4CuO7", "space_group": "C2/m", "property": "Bader charges", "method": {"name": "r²SCAN, with Bader's analysis of the density", "program": "our DFT code", "known_error": "In our tests on over 100 crystals, our DFT code's and VASP's mean charges of an element differed by 0.01 e in the median, and by about 0.3 e at most, in perchlorates, where our DFT code's match a calculation with all the electrons."}, "notes": ["Sites are numbered by element in the order of the structure's list, and are given only where an element's atoms differ by 0.05 e or more.", "A Bader charge is not an oxidation state: in a salt it's usually smaller, and in an alloy it also counts how the atoms share the space.", "Our own script averages the atoms' charges, and gives any maximum of the density on a bond between two like atoms of a non-metal or metalloid to those atoms.", "The remaining notes are on the crystal's structure and ground state.", "r²SCAN can choose the wrong magnetic order, or give one to a crystal that really has none."], "caution": "The crystal's structure or ground state is in some doubt; see the notes after the results.", "values": {"mean_charges_e": {"Y": 2.21, "Cu": 1.0, "O": -1.4}, "charges_of_unlike_sites_e": {"Y1": 2.18, "Y2": 2.23, "O1": -1.3, "O2": -1.39, "O3": -1.44, "O4": -1.44}, "mean_basin_volumes_Å3": {"Y": 12.4, "Cu": 11.4, "O": 13.4}}, "structure": {"cell": {"a": 12.511, "b": 3.842, "c": 8.905, "beta": 133.77}, "sites": [["Y", "4i", 0.2531, 0, 0.8446], ["Y", "4i", 0.4134, 0, 0.6044], ["Cu", "2a", 0, 0, 0], ["O", "2b", 0, 0.5, 0], ["O", "4i", 0.0899, 0, 0.8917], ["O", "4i", 0.2056, 0, 0.5575], ["O", "4i", 0.3664, 0, 0.3026]], "relaxed_in": "r²SCAN", "starting_structure": "a calculated one from the Alexandria database"}, "ground_state": {"method": "r²SCAN", "program": "our DFT code", "energy_above_hull_meV_per_atom": 59, "magnetic_order": "antiferromagnetic"}, "notes_on_the_results": {"notes": ["The remaining notes are on the crystal's structure and ground state.", "Without a U, the gap in r²SCAN of a compound with moments on an open d shell can be several times too narrow."]}, "run_times": {"this_property": ["Our DFT code, r²SCAN single point with Bader charges (24 atoms, 144 k-points, spin-polarised): 38 s on 16 vCPUs (AMD EPYC)."]}}